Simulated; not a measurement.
{"formula": "ScZr2As3", "space_group": "C2/m", "property": "electric field gradients and quadrupole couplings", "method": {"name": "r²SCAN", "program": "dft", "known_error": "In our tests on 74 crystals, 83 quadrupole couplings of various elements lay typically 10% from the measured ones, and within 25% four times in five, though small ones can be far off."}, "notes": ["The gradients are for atoms at rest. Vzz is the tensor's principal value of largest size. A coupling is the size of eQVzz/h, for the isotope's tabulated quadrupole moment Q (Stone, IAEA, INDC(NDS)-0833, 2021). A site's number counts its element's sites in the structure's order."], "structure": {"cell": {"a": 14.672, "b": 3.852, "c": 9.341, "beta": 107.24}, "sites": [["Sc", "2a", 0, 0, 0], ["Sc", "2d", 0, 0.5, 0.5], ["Zr", "4i", 0.1693, 0, 0.8368], ["Zr", "4i", 0.3313, 0, 0.6643], ["As", "4i", 0.0278, 0, 0.3048], ["As", "4i", 0.3065, 0, 0.3611], ["As", "4i", 0.3619, 0, 0.9724]], "relaxed_in": "r²SCAN", "starting_structure": "a calculated one from the Alexandria database"}, "values": {"sites": {"Sc1": {"Vzz_1e21_V_per_m2": -3.27, "asymmetry": 0.07, "isotope": "45Sc", "quadrupole_coupling_size_MHz": 17.4, "highest_NQR_line_MHz": 3.72}, "Sc2": {"Vzz_1e21_V_per_m2": -3.21, "asymmetry": 0.21, "isotope": "45Sc", "quadrupole_coupling_size_MHz": 17.1, "highest_NQR_line_MHz": 3.64}, "Zr1": {"Vzz_1e21_V_per_m2": -8.95, "asymmetry": 0.08, "isotope": "91Zr", "quadrupole_coupling_size_MHz": 38.1, "highest_NQR_line_MHz": 11.4}, "Zr2": {"Vzz_1e21_V_per_m2": -9.03, "asymmetry": 0.02, "isotope": "91Zr", "quadrupole_coupling_size_MHz": 38.4, "highest_NQR_line_MHz": 11.5}, "As1": {"Vzz_1e21_V_per_m2": 1.83, "asymmetry": 0.24, "Vzz_axis": "at 61° to its shortest bond (to Sc)", "isotope": "75As", "quadrupole_coupling_size_MHz": 13.8, "highest_NQR_line_MHz": 6.95}, "As2": {"Vzz_1e21_V_per_m2": 1.81, "asymmetry": 0.27, "Vzz_axis": "at 53° to its shortest bond (to Sc)", "isotope": "75As", "quadrupole_coupling_size_MHz": 13.6, "highest_NQR_line_MHz": 6.9}, "As3": {"Vzz_1e21_V_per_m2": 1.49, "asymmetry": 0.01, "Vzz_axis": "at 63° to its shortest bond (to Zr)", "isotope": "75As", "quadrupole_coupling_size_MHz": 11.2, "highest_NQR_line_MHz": 5.61}}}, "ground_state": {"method": "r²SCAN", "program": "dft", "energy_above_hull_meV_per_atom": 63, "magnetic_order": "none"}, "notes_on_the_results": {"notes": ["By Löwdin's projections, As1's p orbital along the axis of Vzz holds 1.36 electrons, and the two across it 1.35 each on average; As2's p orbital along the axis of Vzz holds 1.33 electrons, and the two across it 1.32 each on average; As3's p orbital along the axis of Vzz holds 1.34 electrons, and the two across it 1.33 each on average. These counts move charge from anions to cations, so they compare only between sites with like neighbours, and to about 0.03 electron. In our tests an imbalance of under 0.2 electron followed the gradient poorly.", "At Sc1, Sc2, Zr1 and Zr2, a coarser mesh of k-points may change the gradient by up to a quarter, or by 0.04 × 10²¹ V/m² where it is small."]}, "run_times": {"this_property": ["r²SCAN single point with electric field gradients, 2 runs (12 atoms): 12 s (400 k-points) and 32 s (960 k-points) on 16 vCPUs (AMD EPYC).", "r²SCAN single point (12 atoms, 400 k-points): 19 s on 16 vCPUs (AMD EPYC).", "Together these used 17 vCPU-minutes."]}}